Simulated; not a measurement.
{"formula": "TiSi2O6", "space_group": "C2/c", "property": "point defect", "of": {"defect": "O vacancy", "site": ["O", "8f", 0.1419, 0.4931, 0.9574]}, "method": {"name": "DD-RSH-CAM supercell at one k-point, with the atoms held where r²SCAN left them after a search in PBEsol, and corrected for its size", "program": "Our DFT code for the hybrid's energies, with VASP 6.6.1 for the search and the defect's orbitals, our DFT code for the band gap and the permittivities, and pydefect 0.10.1 for the correction", "known_error": "Seven anion vacancies' levels were 0.2 eV from measured ones on average. Those checks against measurement, and any on this hybrid's levels in the notes, took its energies from VASP, and weren't repeated with our DFT code's, which are used here."}, "notes": ["Only the nearest neighbours are listed, so longer bonds may be left out.", "The remaining notes are on the crystal's structure and ground state.", "In a wide-gap oxide of Ti, V, Nb, Ta, Mo or W, the gap in r²SCAN is typically 0 to 15% below the measured edge of absorption, by our tests."], "caution": "Some of these results are doubtful; see the notes after them.", "values": {"host_band_gap_eV": 7.45, "stable_charges": [2, 1, 0], "transition_levels": [{"charges": "+2/+1", "above_valence_band_eV": 4.29, "below_conduction_band_eV": 3.16}, {"charges": "+1/0", "above_valence_band_eV": 6.33, "below_conduction_band_eV": 1.12}]}, "structure": {"cell": {"a": 9.615, "b": 8.729, "c": 5.312, "beta": 109.93}, "sites": [["Ti", "4e", 0, 0.1083, 0.25], ["Si", "8f", 0.2017, 0.4164, 0.2499], ["O", "8f", 0.1166, 0.0697, 0.6332], ["O", "8f", 0.1397, 0.2422, 0.2226], ["O", "8f", 0.1419, 0.4931, 0.9574]], "relaxed_in": "r²SCAN", "starting_structure": "a calculated one from the Materials Project"}, "ground_state": {"method": "r²SCAN", "program": "our DFT code", "energy_above_hull_meV_per_atom": 24, "magnetic_order": "none"}, "notes_on_the_results": {"notes": ["Charges from +2 to −2 were calculated, in a supercell of 72 atoms whose images lie 9.6 Å apart. There, at one mean-value k-point, away from Γ, VASP relaxed 15 defect structures with PBEsol, and then, with r²SCAN, the best at each charge that the defect held. A relaxation stops, often at its first step in the second functional, once it is predicted to gain under 4 meV more in the first or 8 meV in the second, and that gain is counted. One that runs out of steps may have up to 50 meV left. The size correction (after Kumagai and Oba) uses a static permittivity of 7.9 to 10.0 by axis. Of three sites it is on the one that is lowest at a charge of +2, by 0.00 and 0.45 eV in PBEsol. Its other charges were started only there, and on another site its levels may differ.", "VASP then ran DD-RSH-CAM on four of the defect's structures and on the perfect cell, with the atoms held. Those are the states that were stable in r²SCAN or might become so, and the hybrid hasn't tested any other charge. The valence-band top is the perfect cell's highest level, moved by r²SCAN's step from its k-point to the true top, and the gap of 7.4 eV is DD-RSH-CAM's by our DFT code. DD-RSH-CAM's share of exact exchange falls from 100% at short range to 30% at long range, which is the inverse of the crystal's electronic permittivity, and is half way between at 0.3 Å. Where a band edge is made of d levels whose shell isn't full, DD-RSH-CAM's gap can be far too wide: by 1 to 3 eV in the monoxides from MnO to NiO (Liu et al., 2020, J. Phys.: Condens. Matter 32, 015502). In our tests it is 0.7 eV too wide in TiO₂, whose shell is empty, and in LiCoO₂, whose cobalt has no moment, it is 6.5 eV where HSE06 gives 4.2. Our DFT code then ran each of VASP's DD-RSH-CAM supercells again, with its own PAW files, starting from VASP's spins, and sought no other spin. The hybrid's energies and forces, the potentials for its size corrections and the perfect cell's levels are all our DFT code's. VASP's runs give only the shapes and heights of the defect's orbitals, which decide whether a state counts, and the atoms' shares of the spin.", "As the Fermi level rises through the gap, the defect's charge goes from +2 to +1, then 0. (+2/+1) lies 4.29 eV above the valence-band top and 3.16 eV below the conduction-band bottom. (+1/0) lies 6.33 eV above the valence-band top and 1.12 eV below the conduction-band bottom. No negative state was found to be stable in the gap.", "Counting from the valence-band top, the study from r²SCAN's energies, in HSE06's gap of 5.2 eV, has (+2/+1) at 3.12 eV; (+1/0) unsettled at 4.36 eV. That puts (+2/+1) 2.09 eV below HSE06's conduction-band bottom. That study's energy at a charge of +1 isn't plain r²SCAN's, whose self-interaction tends to spread a carrier. The trapped electron's energy is taken from its orbital, as calculated in the same structure without that carrier.", "At a charge of +2, one Si atom nearby moves 1.3 Å away from the site, and then has 4 O at 1.60 to 1.75 Å, while one other Si atom moves 0.8 Å away from the site. At a charge of +1, with one unpaired electron and 98% of the atoms' spin on one Ti, one Si atom nearby moves 1.2 Å away from the site, and then has 4 O at 1.61 to 1.72 Å, while one other Si atom moves 0.8 Å away from the site. At a charge of 0, its 2 nearest Si (at first 1.61 Å away) move about 0.25 Å inwards.", "At a charge of +1, DD-RSH-CAM leaves a force of 1.2 eV/Å, net of any in the perfect cell, on an atom, so that state might gain up to some tenths of an eV by relaxing. With self-interaction taken out, the study in r²SCAN traps an electron 2.09 eV from the conduction-band bottom, at a charge of +1. Methods can differ by half an eV or more on such a carrier, even on one structure."]}, "run_times": {"this_property": ["Our DFT code, r²SCAN DFPT permittivity and Born charges with their ground state (18 atoms, 48 k-points, further k-points of its own for the field's response): 3 s on one H100 GPU.", "Our DFT code, RPA@r²SCAN dielectric matrix at one q-point with its ground state (18 atoms, 3 k-points, 874 empty bands, 150 eV screening cutoff): 15 s on 16 vCPUs (Intel Xeon).", "Our DFT code, DD-RSH-CAM single point (18 atoms, 30 k-points): 46 s on 16 vCPUs (Intel Xeon).", "Our DFT code, DD-RSH-CAM's screened stand-in single point with band energies (18 atoms, 30 k-points, bands at 3 k-points): 41 s on 16 vCPUs (AMD EPYC).", "Our DFT code, r²SCAN single point (18 atoms, 48 k-points): 3 s on 16 vCPUs (AMD EPYC).", "Our DFT code, HSE06 single point with band energies (18 atoms, 30 k-points, bands at 3 k-points): 72 s on 16 vCPUs (Intel Xeon).", "Our DFT code, r²SCAN single point with band energies (18 atoms, 96 k-points, bands at 4 k-points): 2 s on one H100 GPU.", "Our DFT code, r²SCAN DFPT Γ-point phonons, permittivity and Born charges with their ground state (18 atoms, 48 k-points, further k-points of its own for the field's response): 4 s on one H100 GPU.", "pydefect, finite-size charge corrections, 24 runs: 2 to 4 s each on 4 vCPUs, summing to 56 s.", "Our DFT code, DD-RSH-CAM single point of a supercell, 5 runs (1 k-point): from 95 s (71 atoms) to 17 min (71 atoms, spin-polarised) on 4 vCPUs (Intel Xeon), summing to 33 min.", "Its runs, timed or not, include those on the perfect crystal, and the semilocal search for the defect's structures."]}}